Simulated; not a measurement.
{"step": "CH3C(CH2)N* + O* → CH3C(CH)N* + OH*", "face": "Co(0001)", "about": "Part of a network of reactions for the thermal atomic layer deposition of Co on itself. The slab was cut from the crystal at rev-vdW-DF2's lattice (a = 2.478, c = 4.003 Å), and is 6.0 Å thick, with its lowest 50% of atoms held. It's a magnet in rev-vdW-DF2, with up to 1.7 μB on an atom, and the learned potentials that proposed its structures take no spin. In rev-vdW-DF2's tests of this slab with Cl, CO and an adatom, a finer k-mesh than the energies' moved an energy of adsorption by up to 0.02 eV (1.2%), a wider cell (where the site was the same) by 0.01 eV (0.7%), and more held layers by 0.02 eV (0.9%), where the percentages are of those energies' mean size. r²SCAN+rVV10 makes the clean slab a stronger magnet than rev-vdW-DF2 does (1.80 μB an atom against 1.67), and can stand apart on it: counted from CH₄ and H₂, it puts a C atom 0.67 eV higher, against at most 0.13 on the pure metals without spin.", "method": "Plane-wave PAW DFT in our DFT code. rev-vdW-DF2 made the structures and vibrations, from starts that learned potentials proposed, and r²SCAN+rVV10, optB88-vdW and RPBE are single points on those structures. optB88-vdW is close kin to rev-vdW-DF2, so their agreement shows little, and RPBE has no dispersion, so it binds large fragments too weakly. A star marks what is adsorbed. Each fragment is alone in its cell on a clean face, where a film that grows is crowded and rough. Energies are electronic, with no zero-point energy unless they say so. The slab is Co64, with its lowest 32 atoms held, in a cell of 0.85 nm² by 22.5 Å, with a dipole correction. Its k-mesh is 2×2 shifted for structures and 3×3 shifted for energies, which are extrapolated from a Gaussian smearing of 0.2 eV. Each energy had a search for lower electronic states. rev-vdW-DF2's also tested for a magnet, and the other methods have spin only where it found one. Wavenumbers are with the slab held still, so by the reduced mass the stretch of a bond to one of its atoms is too low, by up to about half where that atom is much the lighter. Reactants and products are each at their lowest found, and apart, from runs that aren't among those timed here. Atoms count as bonded within 1.22 times the sum of their covalent radii plus 0.1 Å, and hollows of different stacking aren't told apart.", "search": "The learned potential PET-MAD began 18 scans and 40 guesses with the bonds half made, and refined the lowest, which it also tried at 24 other places. Another learned potential climbed from 32 copies of the lowest tops. DFT tried 4 of the lowest paths, and a lower one may exist. Moves between sites and conformers are taken to be faster than the step. One calculator jumped between all these structures, which is the likely cause of any warning on its trajectory's energy.", "known_errors": ["Against 15 barriers of small molecules on Ru, Rh, Ir and NiAl, derived from measurements (three are those of functionals that match molecular beams, one of them RPBE), the mean absolute error was 0.41 eV (46% of the mean size) in rev-vdW-DF2, 0.50 (55%) in r²SCAN+rVV10, 0.35 (39%) in optB88-vdW and 0.16 (18%) in RPBE. On average rev-vdW-DF2 put the 7 from the gas 0.56 eV (77%) too low, the 5 splittings on the surface 0.29 eV (31%) too low and the 3 recombinations 0.28 eV (22%) too high. In rev-vdW-DF2, 29 differences between them of over 0.2 eV (0.87 on average) were 58% off, and 86% had the right sign. So rev-vdW-DF2 missed our pass mark (0.2 eV and 25%, with differences under 50% off and 85% right in sign). RPBE met it. Trends between faces are barely tested. No measured case had a halogen, a precursor or a large ligand, or was on Mo or a silicide.", "A random 162 steps were searched again on PET-MAD alone, about three times as hard and from another seed. In rev-vdW-DF2 its top was over 0.1 eV lower (about 14% of a typical barrier) in 24, and that much higher in 11. Only 10 of the lower ones were converged saddles that lead to the products, and those were at most 0.5 eV lower.", "As a test of the program alone, VASP made r²SCAN+rVV10 single points on the same structures for 1099 steps of smaller fragments without spin. Its barriers differed from our DFT code's by a mean 0.004 eV (0.6% of their mean size), and by at most 0.03."], "outcome": "The top is a saddle that was converged on DFT's forces, with a negative curvature along its mode. DFT relaxations from its two sides gave the structures before and after it. Those could stop at 0.05 eV/Å, so either may be a shelf and no true minimum.", "top_above_the_reactants_eV": {"rev-vdW-DF2": 1.13, "r²SCAN+rVV10": 1.07, "optB88-vdW": 1.19, "RPBE": 1.15, "range": "0.12 eV, 11% of their mean size (0.12 eV without RPBE)"}, "reaction_energy_eV": {"rev-vdW-DF2": 0.3, "r²SCAN+rVV10": 0.27, "optB88-vdW": 0.31, "RPBE": 0.32, "range": "0.05 eV, 17% of their mean size (0.04 eV without RPBE)", "signs": "agree"}, "rates": {"about": "By transition-state theory, at kT/h over the highest in free energy of the top and the two sides, with no tunnelling, diffusion or count of equivalent paths. Where two fragments meet, a constant is per site, and is to be multiplied by both coverages. The adsorbate's atoms vibrate harmonically on a rigid slab, with imaginary modes and those under 50 cm⁻¹ raised to that, which understates the entropy of what is loosely bound.", "°C": [200, 300, 400], "forward": {"rev-vdW-DF2_zero_point_change_to_the_top_eV": -0.14, "rev-vdW-DF2_prefactor_over_the_top_at_300_°C_per_s": "1.1e+13", "log10_rate_constant_per_s": {"rev-vdW-DF2": [2.4, 4.3, 5.6], "r²SCAN+rVV10": [3.0, 4.8, 6.1], "optB88-vdW": [1.7, 3.8, 5.2], "RPBE": [2.2, 4.1, 5.5], "range": [1.3, 1.0, 0.9], "range_without_RPBE": [1.3, 1.0, 0.9]}}, "backward": {"rev-vdW-DF2_zero_point_change_to_the_top_eV": -0.11, "rev-vdW-DF2_prefactor_over_the_top_at_300_°C_per_s": "4.5e+12", "log10_rate_constant_per_s": {"rev-vdW-DF2": [5.0, 6.3, 7.3], "r²SCAN+rVV10": [5.3, 6.6, 7.5], "optB88-vdW": [4.5, 5.9, 6.9], "RPBE": [5.1, 6.4, 7.3], "range": [0.8, 0.7, 0.6], "range_without_RPBE": [0.8, 0.7, 0.6]}}}, "in_rev-vdW-DF2": {"apart": {"CH3C(CH2)N*": "C to 2 Co; C to 1 Co; N to 3 Co", "O*": "O to 3 Co", "CH3C(CH)N*": "C to 3 Co; C to 1 Co; N to 3 Co", "OH*": "O to 3 Co"}, "along_the_path": {"before": {"eV_against_the_top_on_the_structures_mesh": -0.93, "parting_C1–H2_Å": 1.11, "forming_H2–O10_Å": 2.26, "bonded": "C to 1 Co (×2); N to 3 Co; O to 3 Co"}, "top": {"eV_against_the_top_on_the_structures_mesh": 0.0, "parting_C1–H2_Å": 1.46, "forming_H2–O10_Å": 1.26, "bonded": "C to 3 Co; H to 1 Co; C to 1 Co; N to 3 Co; O to 3 Co"}, "after": {"eV_against_the_top_on_the_structures_mesh": -0.6, "parting_C1–H2_Å": 2.86, "forming_H2–O10_Å": 0.97, "bonded": "C to 3 Co; C to 1 Co; N to 3 Co; O to 3 Co"}}, "at_the_top": {"bonds_to_the_slab_Å": {"C1–Co(s)": [2.09, 2.1, 2.33], "H2–Co(s)": [1.79], "C4–Co(s)": [2.05], "N9–Co(s)": [1.86, 1.89, 1.97], "O10–Co(s)": [1.9, 1.91, 2.11]}, "own_bonds_Å": {"C1–C4": 1.45, "C4–C5": 1.5, "C4–N9": 1.37}, "bader_charge_e": -1.66, "bader_charges_e": {"C1": -0.47, "C4": 0.37, "C5": 0.03, "N9": -1.09, "O10": -1.0}, "work_function_eV": {"clean": 5.21, "with_it": 4.55}, "d_band_centre_of_the_bonded_atoms_when_clean_eV": -1.39, "moment_of_the_cell_μB": {"clean": 106.89, "with_it": 105.76}, "largest_move_of_a_slab_atom_Å": 0.11, "wavenumbers_cm-1": "1507i 117 133 157 219 272 312 325 363 391 465 517 527 591 745 867 958 997 1034 1161 1219 1297 1349 1418 1422 1424 2857 2936 2999 3031", "structure_Å": "C1 0.00 0.00 1.65; H2 -0.66 1.30 1.75; H3 -0.81 -0.52 2.21; C4 1.32 -0.44 2.05; C5 1.59 -1.36 3.21; H6 1.75 -0.75 4.11; H7 2.49 -1.96 3.03; H8 0.73 -2.02 3.39; N9 2.36 -0.01 1.26; O10 -1.54 2.11 1.37; Co(s) -1.40 -0.87 0.01; Co(s) 1.05 -0.88 0.06; Co(s) -0.12 1.32 0.03; Co(s) 3.60 -0.84 0.10; Co(s) 2.35 1.38 0.02; Co(s) -2.69 1.31 0.07; Co(s) -1.38 3.51 0.09"}}, "run_times": ["a search for a fragment's poses with the learned potential PET-MAD (73 atoms): 380 s on 16 vCPUs (AMD EPYC).", "a search for a step's saddles with the learned potential PET-MAD (74 atoms): 1,171 s on 16 vCPUs (AMD EPYC).", "rev-vdW-DF2 search for a saddle and its ends in our DFT code, with the learned potential PET-MAD choosing the steps, 2 runs (74 atoms): 1,006 to 1,033 s each on 16 vCPUs (AMD EPYC, Intel Xeon).", "rev-vdW-DF2 relaxation of a slab in our DFT code (64 atoms): 82 s on 16 vCPUs (Intel Xeon).", "rev-vdW-DF2 single point on a slab in our DFT code, with a search for lower electronic states, 3 runs (64 to 74 atoms): 138 to 294 s each on 16 vCPUs (Intel Xeon).", "r²SCAN+rVV10 single point on a slab in our DFT code, with a search for lower electronic states, 2 runs (64 to 74 atoms): 241 to 862 s each on 16 vCPUs (AMD EPYC, Intel Xeon).", "optB88-vdW single point on a slab in our DFT code, with a search for lower electronic states, 2 runs (64 to 74 atoms): 143 to 277 s each on 16 vCPUs (AMD EPYC, Intel Xeon).", "RPBE single point on a slab in our DFT code, with a search for lower electronic states, 2 runs (64 to 74 atoms): 124 to 398 s each on 16 vCPUs (AMD EPYC, Intel Xeon).", "searches for saddles and their ends with a learned potential, and not DFT (74 atoms): 16 s on one shared H100.", "rev-vdW-DF2 force constants of an adsorbate by finite differences in our DFT code, 2 runs (74 atoms): 696 to 3,215 s each on 16 vCPUs (AMD EPYC, Intel Xeon)."]}